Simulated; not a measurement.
{"formula": "Sr2ZnPtO6", "space_group": "I4/m", "property": "magnetocrystalline anisotropy and orbital moments", "method": {"name": "r²SCAN with spin–orbit coupling, by second variation with a local stand-in for r²SCAN's exchange–correlation kernel in the spins' response", "program": "dft", "known_error": "On 20 ferromagnetic metals in our tests, given their measured structures and orders, it had the measured easy direction for 15 and the anisotropy constant within a factor of two for 10, but another order can reverse its sign."}, "notes": ["These values belong to the calculated collinear order, which may well not be the real one, and another order would have others.", "The finest k-mesh has 2,744 points, with 78 empty bands and a smearing of 0.1 eV.", "An element's sites are numbered as they come in the structure.", "The remaining notes are on the crystal's structure and ground state.", "Without a U, r²SCAN can turn an insulating oxide or halide with moments into a metal.", "The magnetic orders were compared without spin–orbit coupling, which is strong on Pt, and can change which is lowest.", "r²SCAN can give a metal moments that are too large, or that the real one lacks, and can choose the wrong order."], "caution": "The crystal's structure or ground state is in some doubt; see the notes after the results.", "values": {"anisotropy_constant_MJ_per_m3": null}, "structure": {"cell": {"a": 5.529, "c": 8.111}, "sites": [["Sr", "4d", 0, 0.5, 0.25], ["Zn", "2a", 0, 0, 0], ["Pt", "2b", 0, 0, 0.5], ["O", "4e", 0, 0, 0.2579], ["O", "8h", 0.2083, 0.3026, 0]], "relaxed_in": "r²SCAN", "starting_structure": "a calculated one from the Open Quantum Materials Database"}, "ground_state": {"method": "r²SCAN", "program": "dft", "energy_above_hull_meV_per_atom": 34, "magnetic_order": "ferromagnetic"}, "notes_on_the_results": {"notes": ["None of the figures below is given as a value, since it is an oxide or a halide that comes out as a metal, which is often false and then spoils the anisotropy.", "Spin–orbit coupling is added to the collinear state by second variation. In r²SCAN the spin moments within atomic spheres are Pt 0.59, O1 0.18, O2 0.19 μB. The net spin moment gives μ₀M = 0.19 T.", "The easy axis comes out as c. Spins at right angles to it, along a, cost 13.66 meV per magnetic atom more, so K = 17.65 MJ/m³, to within about 0.23 from the k-points and their smearing. Within the plane, a is easier than [110] by 1.77 meV per magnetic atom.", "Orbital moments within atomic spheres, in second variation, with the spins along c and then along a, and positive where parallel to the atom's spin: Pt 0.191 and 0.177; O1 0.043 and 0.013; O2 0.015 and 0.026 μB.", "The remaining notes are on the crystal's structure and ground state.", "By the formula's charges, its Pt has four 5d electrons, and in an octahedron spin–orbit coupling usually leaves such an ion with no moment (J = 0). So the real crystal may well have no moments on Pt, and no order of them. In our tests K₂OsBr₆ and Ba₂YIrO₆ kept their moments even with the coupling, though both are really non-magnetic (Warzanowski et al., doi:10.1103/PhysRevB.108.125120, 2023; and Hammerath et al., arXiv:1707.06027, 2017)."]}, "run_times": {"this_property": ["r²SCAN single point with force-theorem magnetic anisotropy, 2 runs (10 atoms, 7×7×7 k-mesh, spin-polarised): 24 s and 74 s (14×14×14 k-mesh for the non-self-consistent bands) on 16 vCPUs (AMD EPYC).", "pymatgen, Ewald sums of magnetic dipoles: 1 s on 4 vCPUs (AMD EPYC).", "Together these used 26 vCPU-minutes."]}}